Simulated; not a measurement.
{"formula": "KAg2NpCl8", "space_group": "P-1", "property": "orbital make-up of the electronic states", "method": {"name": "r²SCAN+U (U = 1 eV on Np), with Löwdin's projections of the states", "program": "dft", "known_error": "We haven't tested it with a U on an f shell, and without a U another choice of orbitals often changes a share by 10 to 60% of itself, and typically moves a centre by 0.1 eV, or by 0.3 for an early metal's d and 0.7 for a metal's p."}, "notes": ["The DFT code projects the states on free atoms' orbitals, made orthogonal by Löwdin's method, and our own script averages over energy, so counts and shares are approximate.", "A shell's centre is the mean energy of the middle 80% of its filled states, over all its element's atoms, and its marks are the means around their 10% and 90% points. Its count includes its share of the bonds, so a formally empty shell has one too.", "Energies are from the valence-band top, and states are counted down to −12 eV, or −17 for K 3p, Np 6d and Cl 3p. A shell may have gaps between its marks, so its centre is a mean and needn't be a level. Weight in a distant band can pull a mark far out, and the centre too.", "The U lowers the filled states of the shell that it acts on and raises the empty ones, so these figures depend on its size.", "In reality the 5f states of Np are much changed by spin–orbit coupling and by correlation, which are left out, so their figures are only a rough guide.", "The shares of the highest filled and the lowest empty state are means over any states that are degenerate with them. Those within 0.3 eV can differ, since a flatter band nearby can outweigh that state.", "The rest of the states lies in shells that aren't named, such as most elements' outer s, or in no orbital, as between the atoms. Most metals' empty p shells aren't projected on, so their neighbours' counts and shares take in part of that weight.", "The d shell of Np is wide enough to take in part of the neighbours' states, so its weight in the filled states can be too high.", "The remaining notes are on the crystal's structure and ground state.", "The ground state's moments on neptunium are the spins alone, without the orbital moments that spin–orbit coupling brings. The real moments on neptunium, and their order, may be quite different, or they may vanish.", "r²SCAN+U can choose the wrong magnetic order, or give one to a crystal that really has none."], "caution": "The crystal's structure or ground state is in some doubt; see the notes after the results.", "structure": {"cell": {"a": 6.481, "b": 6.773, "c": 10.567, "alpha": 127.98, "beta": 85.93, "gamma": 102.43}, "sites": [["K", "1a", 0, 0, 0], ["Ag", "2i", 0.4452, 0.2913, 0.802], ["Np", "1b", 0, 0, 0.5], ["Cl", "2i", 0.1019, 0.615, 0.2243], ["Cl", "2i", 0.1266, 0.8539, 0.6549], ["Cl", "2i", 0.3832, 0.2791, 0.5596], ["Cl", "2i", 0.5082, 0.2218, -0.0022]], "relaxed_in": "r²SCAN+U (U = 1 eV on Np)", "starting_structure": "a calculated one from the Alexandria database"}, "values": {"filled_shells": {"K 3p": {"electrons_per_atom": 6.0, "centre_eV": -12.45, "lower_mark_eV": -12.5, "upper_mark_eV": -12.4}, "Ag 4d": {"electrons_per_atom": 9.7, "centre_eV": -2.59, "lower_mark_eV": -4.0, "upper_mark_eV": -0.9}, "Np 6d": {"electrons_per_atom": 2.1, "centre_eV": null, "lower_mark_eV": null, "upper_mark_eV": -2.2}, "Np 5f": {"electrons_per_atom": 3.8, "centre_eV": -1.5, "lower_mark_eV": -2.6, "upper_mark_eV": -0.8}, "Cl 3p": {"electrons_per_atom": 5.4, "centre_eV": -2.4, "lower_mark_eV": -3.8, "upper_mark_eV": -1.0}}, "shares_within_0.3_eV_of_the_valence_band_top_percent": {"Cl 3p": 59, "Ag 4d": 36, "Np 5f": 2, "the rest": 2}, "shares_within_0.3_eV_of_the_conduction_band_bottom_percent": {"Cl 3p": 61, "Ag 4d": 35, "Np 5f": 1, "the rest": 2}, "shares_of_the_highest_filled_state_percent": {"Cl 3p": 60, "Ag 4d": 34, "Np 5f": 2, "the rest": 3}, "shares_of_the_lowest_empty_state_percent": {"Cl 3p": 56, "Ag 4d": 37, "Np 5f": 4, "the rest": 3}}, "ground_state": {"method": "r²SCAN+U", "program": "dft", "energy_above_hull_meV_per_atom": 38, "magnetic_order": "antiferromagnetic"}, "notes_on_the_results": {"notes": ["Part of Np 6d lies far down, among the s bands, which pull its lower mark down to −14.7 eV, and can pull its centre too, which comes out at −5.32 eV, so neither is given as a value.", "The highest energy at which K 3p holds most of the states is −12.40 eV, and the next band begins 7.75 eV above that.", "The remaining notes are on the crystal's structure and ground state.", "The crystal's relaxation moved far from the starting structure.", "The electrons with a U may settle in several states, and this is the lowest that a search found in this cell."]}, "run_times": {"this_property": ["r²SCAN+U single point with density of states (24 atoms, 60 k-points, 315-point k-mesh for the density of states, spin-polarised): 5.7 min on 16 vCPUs (Intel Xeon)."]}}